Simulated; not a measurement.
{"step": "Si–Cl + H₂O → Si–OH + HCl", "site": "a dangling bond on Si, backed by two O and one Si", "place": "1.4 Å into the amorphous SiO₂ from interface 1, strained Si₀.₇₅Ge₀.₂₅(110) under SiO₂", "stack": "SiO₂ on strained Si₀.₇₅Ge₀.₂₅(110)", "series": ["water at one passivated site (at H123, a dangling bond on Si, backed by two O and one Si) in a stack of SiO₂ on strained Si₀.₇₅Ge₀.₂₅(110), by the passivant", "the step X–Cl + H₂O → X–OH + HCl (X is the site's own atom), at the dangling bonds in a stack of SiO₂ on strained Si₀.₇₅Ge₀.₂₅(110)", "X–Cl + H₂O → X–OH + HCl (X is the site's own atom), at the dangling bond that H123 leaves in a stack of SiO₂ on Si(110), and in stacks of the same bonding, by the channel's share of Ge"], "model": "The clean cell has 231 atoms and is 10.9 × 11.5 Å in the plane. It repeats 19 Å of Si₀.₇₅Ge₀.₂₅ and 12 Å of amorphous SiO₂, with no vacuum. In the plane the Si₀.₇₅Ge₀.₂₅ has r²SCAN's lattice constant of Si (a = 5.444 Å). The alloy has its share of Ge in each plane, at random, but its atoms that bond to the film's anions are all Si, and so are those that bear H. Its band edges are those of a 16-atom cell, which in r²SCAN lay within 0.06 eV (about 10% of the gap) of the mean of six random 64-atom ones. The film is one small, fully bonded network of about 2.3 g/cm³, which stands in for the glass. The channel's atoms with one, two and three bonds to O number 10, 1 and 0 at interface 1, and 10, 0 and 0 at interface 2. The cell has the bonds of a model of SiO₂ on Si(110). That is one of 48 networks that were annealed by switching bonds under a model of springs, with six H atoms on chosen sorts of site. The learned potential PET-MAD relaxed the lowest, and r²SCAN chose among eight for a low energy, a clean gap, a small field in the channel and a usual density. The cell was aged until 47 anneals and pushes with PET-MAD proposed nothing that r²SCAN put 0.01 eV lower. r²SCAN then relaxed its atoms and its period. A real interface has many local structures, and this is only one.", "method": "Plane-wave PAW DFT in our DFT code, with waves that fade out about a cutoff of 510 eV and end at 561, the one k-point (¼, ¼, ¼) and 0.01 eV of Gaussian smearing. A model of springs sketched routes for this step, with its possible partners and the sides from which they meet. A learned potential followed those, and proposed 3 routes. The meta-GGA r²SCAN took a single point at each one's top, and relaxed the ends of each, with all atoms free in a fixed lattice. It ran a climbing-image nudged elastic band of five inner images on 2 of them, and the one with about the lowest top is given, with a preference for the named bonds and for low ends. That path dipped under an end, so it was run again from the dip. The screened hybrid HSE06 then relaxed that route's ends and band again. The values in the double range-separated hybrid HISS are single points on HSE06's structures. The values in r²SCAN+rVV10 and the GGA RPBE are single points on r²SCAN's structures. The periodic images of each stage's fitted dipole are removed by this study's own model of layered dielectrics. Every functional's start, top and end were solved with a search for lower electronic states. This is one step at one site of one model, and another mechanism can be lower. The energies have no vibrations, tunnelling or temperature.", "known_errors": "Against 10 measured activation energies of H₂'s reaction with dangling bonds and of the H's loss, with zero-point terms, HSE06 was 0.35 eV off on average (16% of their size). That missed our marks, but beat predicting no change between like cases. The others' mean misses were: HISS 0.36 eV (17%), r²SCAN 0.39 eV (18%). At the Si and Ge of a channel, its barriers counted from H₂ in the gas were on average 0.33 eV too low (21%), and its energies to free an H atom 0.48 eV too high (18%). Some of the measured barriers count from H₂ dissolved in the oxide, which could move that first error by 0.1 eV (6%) either way. Those are all in Si, SiGe, SiC or SiO₂, and no other material's, passivant's or step's energy was checked. In 162 cases drawn at random, a wider search from another seed found a top over 0.1 eV lower in r²SCAN for 11, by up to 1.05 eV (65% of its barrier). In 124 cases, VASP's r²SCAN barrier on the same structures differed by 0.01 eV on average (0.9%). A site alone was relaxed once from the clean stack's structure, with no search for lower forms. ", "notes": ["In HSE06 and r²SCAN the top still has the start's bonds unstretched. They change between other images, where a top of their own wasn't climbed, and could be higher."], "conventions": "The reaction energy is the end's less the start's. Each is this route's own local minimum, with the reactants or the products side by side, and their lowest form can lie well under it. Atoms keep their numbers in the clean stack, but for added ones and the site's own H, which follow those, and z runs across the layers. Each near atom is given in one periodic image, so a bond may cross the cell's edge. An IAO charge is an atom's charge in our DFT code's intrinsic atomic orbitals.", "bonds_in_HSE06": {"broken": ["Si122–Cl232", "O233–H235"], "formed": ["Si122–O233", "Cl232–H235"]}, "barrier_eV": {"HSE06": 1.03, "HISS": 1.15, "r²SCAN": 1.04, "r²SCAN+rVV10": 1.02, "RPBE": 0.85}, "reverse_barrier_eV": {"HSE06": 1.03, "HISS": 1.16, "r²SCAN": 1.07, "r²SCAN+rVV10": 1.05, "RPBE": 0.93}, "reaction_energy_eV": {"HSE06": 0.0, "HISS": 0.0, "r²SCAN": -0.03, "r²SCAN+rVV10": -0.03, "RPBE": -0.09}, "eV over the neutral passivated site alone and H₂O in the gas": {"start": {"HSE06": -0.06, "HISS": -0.15, "r²SCAN": -0.27, "r²SCAN+rVV10": -0.47, "RPBE": 0.49}, "top": {"HSE06": 0.97, "HISS": 1.0, "r²SCAN": 0.76, "r²SCAN+rVV10": 0.55, "RPBE": 1.33}, "end": {"HSE06": -0.06, "HISS": -0.16, "r²SCAN": -0.3, "r²SCAN+rVV10": -0.5, "RPBE": 0.4}}, "agreement_of_the_functionals": {"spread_of_the_barrier": "0.30 eV, or 29% of HSE06's barrier", "all_give_the_reaction_energy_one_sign": true}, "paths": {"HSE06": {"distance_along_it_angstrom": [0.0, 2.07, 3.87, 6.01, 8.4, 10.13, 12.05], "uncorrected_energy_eV": [0.0, 0.42, 0.78, 1.03, 0.59, 0.16, 0.0], "lengths_angstrom": {"Si122–Cl232": [2.04, 2.02, 2.03, 2.09, 2.2, 3.18, 3.19], "Si122–O233": [3.76, 3.75, 3.47, 2.46, 1.8, 1.65, 1.63], "Cl232–H235": [2.59, 2.6, 2.62, 2.65, 2.49, 1.32, 1.3], "O233–H235": [0.97, 0.96, 0.96, 0.97, 0.98, 1.64, 2.74]}}, "r²SCAN": {"distance_along_it_angstrom": [0.0, 2.14, 4.14, 6.24, 8.63, 10.41, 12.41], "uncorrected_energy_eV": [0.0, 0.45, 0.82, 1.03, 0.62, 0.14, -0.03], "lengths_angstrom": {"Si122–Cl232": [2.05, 2.02, 2.04, 2.1, 2.21, 3.17, 3.18], "Si122–O233": [3.72, 3.73, 3.41, 2.45, 1.81, 1.66, 1.64], "Cl232–H235": [2.54, 2.61, 2.64, 2.67, 2.51, 1.32, 1.3], "O233–H235": [0.97, 0.97, 0.97, 0.97, 0.98, 1.64, 2.74]}}}, "hydrogen's_vibrations_in_r²SCAN": {"moving_atoms_with_all_others_held": ["H235"], "harmonic_modes_per_cm": {"start": [517, 1194, 3583], "top": [575, 1193, 3529], "end": [451, 588, 2594]}, "note": "The top's unstable mode needs atoms that are held here, so it isn't among these, and the top's zero-point term keeps a mode too many.", "zero_point_energy_to_add_eV": {"barrier": {"H": 0.0, "D": 0.0}, "reverse_barrier": {"H": 0.103, "D": 0.073}, "reaction_energy": {"H": -0.103, "D": -0.073}}}, "rates": {"about": "Estimates as (kT/h) exp(−barrier/kT), with any zero-point term above, and with no entropy or tunnelling. They are for atoms that already lie as at that end, so the supply of a reactant isn't in them. A barrier under 0.15 eV has none, nor has a path with no top between its ends, or an end that is held or that lies over a dip. The isotope ratio is from the harmonic partition functions of the modes above. An error of 0.1 eV is a factor of 18 at 125 °C, and of 6 at 400 °C.", "forward at 125 °C": {"log10_per_second": {"HSE06": -0.1, "HISS": -1.6, "r²SCAN": -0.2, "r²SCAN+rVV10": 0.0, "RPBE": 2.2}, "spread_in_decades": 3.8, "rate_over_that_with_D_for_every_moving_H": 1.0}, "forward at 400 °C": {"log10_per_second": {"HSE06": 5.4, "HISS": 4.5, "r²SCAN": 5.4, "r²SCAN+rVV10": 5.5, "RPBE": 6.8}, "spread_in_decades": 2.3, "rate_over_that_with_D_for_every_moving_H": 1.0}, "reverse at 125 °C": {"log10_per_second": {"HSE06": -1.4, "HISS": -3.1, "r²SCAN": -1.9, "r²SCAN+rVV10": -1.7, "RPBE": -0.2}, "spread_in_decades": 2.9, "rate_over_that_with_D_for_every_moving_H": 0.5}, "reverse at 400 °C": {"log10_per_second": {"HSE06": 4.7, "HISS": 3.7, "r²SCAN": 4.4, "r²SCAN+rVV10": 4.5, "RPBE": 5.4}, "spread_in_decades": 1.7, "rate_over_that_with_D_for_every_moving_H": 0.7}}, "electrons_in_HSE06": {"gap of Si₀.₇₅Ge₀.₂₅, eV": 0.9, "start": {"iao_charges": {"Cl232": -0.28, "O233": -0.74, "H234": 0.38, "H235": 0.39, "Si122": 1.31}}, "top": {"iao_charges": {"Cl232": -0.28, "O233": -0.75, "H234": 0.39, "H235": 0.39, "Si122": 1.3}}, "end": {"iao_charges": {"Cl232": -0.2, "O233": -0.84, "H234": 0.39, "H235": 0.24, "Si122": 1.48}}}, "ends_in_HSE06": {"start": [{"atom": "Cl232", "bonds_angstrom": {"Si122": 2.041}}, {"atom": "O233", "bonds_angstrom": {"H234": 0.961, "H235": 0.966}, "bond_angles_degrees": [105.5]}, {"atom": "H234", "bonds_angstrom": {"O233": 0.961}}, {"atom": "H235", "bonds_angstrom": {"O233": 0.966}}, {"atom": "Si122", "bonds_angstrom": {"O228": 1.6, "O189": 1.613, "Cl232": 2.041, "Si113": 2.303}, "bond_angles_degrees": [93.0, 106.2, 107.3, 111.9, 117.5, 117.7]}], "end": [{"atom": "Cl232", "bonds_angstrom": {"H235": 1.296}}, {"atom": "O233", "bonds_angstrom": {"H234": 0.965, "Si122": 1.631}, "bond_angles_degrees": [111.5]}, {"atom": "H234", "bonds_angstrom": {"O233": 0.965}}, {"atom": "H235", "bonds_angstrom": {"Cl232": 1.296}}, {"atom": "Si122", "bonds_angstrom": {"O228": 1.615, "O189": 1.617, "O233": 1.631, "Si113": 2.303}, "bond_angles_degrees": [101.8, 106.6, 109.2, 109.4, 113.1, 115.5]}]}, "near_atoms_in_HSE06_angstrom": {"start": {"H235": [0.07, 0.21, 0.7], "O233": [0.81, 0.84, 0.7], "H234": [0.4, 1.71, 0.77], "O163": [-1.35, -0.72, 1.44], "H129": [1.53, 0.5, 2.12], "Cl232": [-0.17, -1.47, -1.26], "Si122": [1.73, -1.63, -1.98], "O177": [-1.62, 2.33, -0.84], "Si130": [-1.67, -2.32, 1.25], "O193": [-1.24, 0.69, -2.94], "Si139": [-2.51, 0.18, 2.15], "O207": [-2.98, 0.14, -1.06], "O128": [2.06, 0.38, 2.94], "Si155": [-2.3, 1.33, -1.91], "O194": [-2.66, 1.6, 1.44], "O228": [2.56, -0.37, -1.44], "Si132": [-2.01, 2.82, 0.65], "O175": [-2.79, -2.34, 0.06], "O202": [-0.56, -3.42, 0.8], "O190": [-0.65, 3.25, 1.39], "O222": [3.27, 1.9, -0.4], "Si154": [3.1, 1.11, -1.78], "Si113": [1.03, -1.57, -4.18], "Si118": [-0.24, 0.45, -4.22], "O191": [1.89, 3.62, 1.27], "O189": [2.32, -3.02, -1.42], "O225": [0.57, -2.46, 3.81], "Si138": [0.53, 4.27, 1.82], "O160": [4.37, -0.25, 1.74], "Si159": [-0.97, -4.97, 0.63], "O178": [3.19, -2.67, 3.52], "O183": [0.29, 5.69, 1.09], "Si157": [3.19, -4.28, -1.95]}, "top, those over 0.1 Å from the start": {"H235": [0.0, 0.0, 0.0], "O233": [0.56, 0.27, -0.74], "H234": [0.07, 0.92, -1.23], "O163": [-1.25, -0.75, 1.31], "H129": [1.78, -0.26, 1.94], "Cl232": [1.74, -1.95, 0.42], "Si122": [1.92, -1.59, -1.63], "Si130": [-1.62, -2.34, 1.13], "O193": [-1.26, 0.74, -2.85], "Si139": [-2.43, 0.09, 2.1], "O207": [-3.1, 0.21, -1.09], "O128": [2.05, 0.36, 2.63], "Si155": [-2.38, 1.4, -1.9], "O228": [3.02, -0.42, -1.71], "O175": [-2.73, -2.3, -0.06], "O202": [-0.64, -3.51, 0.6], "O190": [-0.72, 3.23, 1.48], "Si154": [3.24, 1.17, -1.83], "Si113": [0.87, -1.54, -3.79], "O189": [2.53, -3.05, -1.96], "O160": [4.49, -0.22, 1.72], "Si159": [-1.05, -5.07, 0.61], "Si157": [3.34, -4.42, -2.04]}, "end, those over 0.1 Å from the start": {"H235": [1.13, -2.87, 0.9], "O233": [0.09, -1.52, -1.25], "H234": [-0.41, -0.76, -1.57], "O163": [-1.26, -0.68, 1.34], "H129": [1.71, -0.24, 2.24], "Cl232": [2.18, -2.14, 1.12], "Si122": [1.55, -1.62, -1.96], "Si130": [-1.57, -2.28, 1.16], "O193": [-1.1, 0.53, -2.78], "O128": [2.06, 0.58, 2.61], "O228": [2.46, -0.36, -1.5], "O175": [-2.7, -2.34, -0.01], "O202": [-0.52, -3.44, 0.7], "O222": [3.17, 1.87, -0.38], "O189": [2.15, -3.08, -1.59], "O225": [0.66, -2.46, 3.88], "O160": [4.46, -0.21, 1.68], "O178": [3.31, -2.72, 3.74]}}, "other_routes_in_r²SCAN": ["Its top lies 0.11 eV over the given one's.", "Its start relaxed to quite another structure."], "run_times": ["r²SCAN relaxation in our DFT code (231 atoms): 51 s on 16 vCPUs (AMD EPYC).", "r²SCAN single point with a search for lower states in our DFT code, 4 runs (231 to 234 atoms): 155 to 311 s each on 16 vCPUs (AMD EPYC, Intel Xeon).", "sketches of the reaction's routes from a model of springs: 5 s on 2 vCPUs (AMD EPYC).", "searches for saddles and their ends with a learned potential, and not DFT (234 atoms): 44 s on one shared H100.", "r²SCAN single point in our DFT code, 3 runs (234 atoms): 50 to 105 s each on 16 vCPUs (Intel Xeon).", "r²SCAN relaxation of a reaction's end in our DFT code, 9 runs (231 to 234 atoms): 109 to 264 s each on 16 vCPUs (AMD EPYC, AMD EPYC 9755, Intel Xeon, Intel Xeon 6975P-C).", "r²SCAN elastic band in our DFT code, 3 runs (234 atoms): 1,491 to 6,749 s each on 16 vCPUs (Intel Xeon).", "r²SCAN single point with a search for lower states in our DFT code (231 atoms): 12 s on one H100.", "HSE06 relaxation in our DFT code (231 atoms): 279 s on 16 vCPUs (AMD EPYC).", "HSE06 single point with a search for lower states in our DFT code (231 atoms): 31 s on one H200.", "HSE06 relaxation of a reaction's end in our DFT code, 2 runs (234 atoms): 580 to 1,156 s each on 16 vCPUs (Intel Xeon).", "HSE06 elastic band in our DFT code (234 atoms): 6,352 s on 32 vCPUs (Intel Xeon).", "HSE06 single point with a search for lower states in our DFT code, 4 runs (231 to 234 atoms): 33 to 34 s each on one H100.", "HSE06 relaxation of a reaction's end in our DFT code (231 atoms): 21 s on one H100.", "HISS single point with a search for lower states in our DFT code, 4 runs (231 to 234 atoms): 48 to 50 s each on one H100.", "HISS single point with a search for lower states in our DFT code (231 atoms): 48 s on one H200.", "RPBE single point with a search for lower states in our DFT code, 4 runs (231 to 234 atoms): 108 to 167 s each on 16 vCPUs (AMD EPYC, Intel Xeon).", "RPBE single point with a search for lower states in our DFT code (231 atoms): 10 s on one H100.", "r²SCAN+rVV10 single point with a search for lower states in our DFT code, 4 runs (231 to 234 atoms): 125 to 236 s each on 16 vCPUs (AMD EPYC, Intel Xeon).", "r²SCAN+rVV10 single point with a search for lower states in our DFT code (231 atoms): 11 s on one H100.", "r²SCAN displacements of hydrogen in our DFT code, 3 runs (234 atoms): 157 to 582 s each on 16 vCPUs (AMD EPYC, Intel Xeon)."]}